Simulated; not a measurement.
{"fragment": "Cl", "formula": "Cl", "covered_by": "CO*, 4 in the cell, or 3.0 a nm²", "face": "Mo₃Si(110)", "about": "Part of a network of reactions for the thermal atomic layer deposition of Mo3Si on itself. The slab was cut from the crystal at rev-vdW-DF2's lattice (a = 4.891 Å), and is 6.7 Å thick, with its lowest 44% of atoms held and Si outermost. In rev-vdW-DF2 it had the lowest surface energy of 15 endings of 5 low-index faces that aren't polar, each in its smallest cell, at chemical potentials midway between those of the film's equilibria with its two neighbouring solids. In rev-vdW-DF2's tests of this slab with Cl, CO and an adatom, a finer k-mesh than the energies' moved an energy of adsorption by up to 0.008 eV (0.5%), a wider cell (where the site was the same) by 0.005 eV (0.3%), and more held layers by 0.05 eV (3.1%), where the percentages are of those energies' mean size.", "method": "Plane-wave PAW DFT in our DFT code. rev-vdW-DF2 made the structures and vibrations, from starts that learned potentials proposed, and r²SCAN+rVV10, optB88-vdW and RPBE are single points on those structures. optB88-vdW is close kin to rev-vdW-DF2, so their agreement shows little. RPBE has no dispersion, so it binds large fragments too weakly, to the slab and to each other. A star marks what is adsorbed. Energies are electronic, with no zero-point energy unless they say so. PET-MAD ran with D3 dispersion. The slab is Mo48Si24, with its lowest 32 atoms held, in a cell of 1.35 nm² by 22.5 Å, with a dipole correction. Its k-mesh is 2×2 shifted for structures and 3×3 shifted for energies, which are extrapolated from a Gaussian smearing of 0.2 eV. Each energy had a search for lower electronic states. rev-vdW-DF2's also tested for a magnet, and the other methods have spin only where it found one. In a bond or a structure the slab's atoms are marked (s) and the layer's (l), and z is from the slab's highest atom under the layer alone. Atoms count as bonded within 1.22 times the sum of their covalent radii plus 0.1 Å, and hollows of different stacking aren't told apart. Wavenumbers are with the slab held still, so by the reduced mass the stretch of a bond to one of its atoms is too low, by up to about half where that atom is much the lighter. The layer is held still too, so the stretch of a heavy atom's bond to one of its light atoms can be several times too low. The layer's copies are spectators, and whatever the equation names is added to them. Every structure has that same count, which stay whole on the slab but are arranged anew, and its energy is taken against the layer alone, as its own search arranged it, which needn't be the lowest way. What is added can squeeze the spectators into the rest of a small cell, which can cost more than on a wide face at this coverage. Only a metal atom that is added, bare or in a complex, may bond to spectators, and not if one of its ligands is their like. Any other bond to one counts as another species, and so as another step. Whether such a layer would form, or last at a process's temperature, isn't tested here.", "the_layer_alone_in_rev-vdW-DF2": {"copies_by_their_bonds": {"C to 1 Mo": 4}}, "known_errors": ["Against 9 binding energies of H, O and small molecules on Ru, Rh and Ir, derived from measurements, the mean absolute error was 0.33 eV (29% of the mean size) in rev-vdW-DF2, 0.49 (43%) in r²SCAN+rVV10, 0.33 (29%) in optB88-vdW and 0.29 (25%) in RPBE. In rev-vdW-DF2, all of them were too strong. RPBE's error is mostly that of NH₃ and two alkanes, which it binds too weakly or not at all. In rev-vdW-DF2, 7 differences between them of over 0.2 eV (0.61 on average) were 25% off, and 100% had the right sign. So rev-vdW-DF2 missed our pass mark (0.2 eV and 25%, with differences under 50% off and 85% right in sign). Trends between faces are barely tested. No measured case had a halogen, a precursor or a large ligand, or was on Mo or a compound.", "That check is of clean faces. Among spectators only two values were checked, water's binding among O on Ru and CO's barrier to burning among O on Rh (with 0.44 of a layer, against the measured 0.5), and the mean absolute error was 0.18 eV (20% of the mean size) in rev-vdW-DF2, 0.33 (37%) in r²SCAN+rVV10, 0.18 (21%) in optB88-vdW and 0.27 (30%) in RPBE. These are too few for a pass.", "A lower arrangement may exist. A fragment that is no step's reactant has seldom had such a start.", "Of 161 random states and tops on covered faces, a search twice as long from another seed found one lower by over 0.1 eV for 29 (18%), by 1.12 eV at most, and only a higher one for 25. It found one for 1 of the 2 that had none.", "In 14 random cases with no spin in the narrower cells, VASP's r²SCAN+rVV10 gave the saddles' heights over their two ends within 0.008 eV of this program's on average (1.0% of their mean size), and 0.04 eV at worst."], "search": "The learned potential PET-MAD relaxed 60 starts, and then 32 changes to the lowest. Another learned potential relaxed the lowest again. DFT relaxed 5 of the proposed structures.", "reaction": "Cl(g) → Cl*", "its_energy_eV": {"covered": {"rev-vdW-DF2": -3.37, "r²SCAN+rVV10": -3.4, "optB88-vdW": -3.35, "RPBE": -2.88, "range": "0.52 eV, 16% of their mean size (0.05 eV without RPBE)", "signs": "agree"}, "clean": {"rev-vdW-DF2": -3.34, "r²SCAN+rVV10": -3.35, "optB88-vdW": -3.31, "RPBE": -2.87}}, "rise_from_the_clean_face_eV": {"rev-vdW-DF2": -0.03, "r²SCAN+rVV10": -0.05, "optB88-vdW": -0.04, "RPBE": 0.0, "range": "0.05 eV, of values near zero (0.02 eV without RPBE)", "signs": "too near zero to tell"}, "in_rev-vdW-DF2": {"bonded": "Cl to 1 Mo and 1 Si", "bonded_on_the_clean_face": "Cl to 1 Mo and 1 Si", "bonds_to_the_slab_Å": {"Cl1–Si(s)": [2.2], "Cl1–Mo(s)": [2.76]}, "bader_charge_e": -0.68, "work_function_eV": {"the_layer_alone": 5.27, "with_it": 5.34}, "wavenumbers_cm-1": "83 99 255", "to_the_nearest_spectators_Å": ["Cl1–C(l) 3.64", "Cl1–C(l) 4.48", "Cl1–C(l) 5.55"], "structure_Å": "Cl1 0.00 0.00 1.81; Mo(s) -1.37 0.16 -0.58; Si(s) 1.08 -0.69 0.02; C(l) 2.48 -2.66 1.61; C(l) 3.54 2.74 1.61; C(l) -0.55 5.52 1.57"}, "run_times": ["a search for a fragment's layers with the learned potential PET-MAD (112 atoms): 2,717 s on 16 vCPUs (AMD EPYC).", "anneals by molecular dynamics, and relaxations with a learned potential, and not DFT (80 atoms): 145 s on one shared H100.", "relaxations with a learned potential, and not DFT, 2 runs (80 to 81 atoms): 1 to 2 s each on one shared H100.", "rev-vdW-DF2 relaxation of a slab in our DFT code, 9 runs (80 to 81 atoms): 59 to 255 s each on 16 vCPUs (AMD EPYC, Intel Xeon).", "rev-vdW-DF2 single point on a slab in our DFT code, with a search for lower electronic states, 3 runs (80 to 81 atoms): 21 to 348 s each on 16 vCPUs (AMD EPYC).", "a search for a fragment's poses with the learned potential PET-MAD (73 atoms): 57 s on 16 vCPUs (AMD EPYC).", "a search for a fragment's poses among spectators with the learned potential PET-MAD (81 atoms): 148 s on 16 vCPUs (Intel Xeon).", "r²SCAN+rVV10 single point on a slab in our DFT code, with a search for lower electronic states, 2 runs (80 to 81 atoms): 140 to 187 s each on 16 vCPUs (AMD EPYC).", "optB88-vdW single point on a slab in our DFT code, with a search for lower electronic states, 2 runs (80 to 81 atoms): 62 to 199 s each on 16 vCPUs (AMD EPYC, Intel Xeon).", "RPBE single point on a slab in our DFT code, with a search for lower electronic states, 2 runs (80 to 81 atoms): 64 to 131 s each on 16 vCPUs (AMD EPYC, Intel Xeon).", "rev-vdW-DF2 force constants of an adsorbate by finite differences in our DFT code (81 atoms): 202 s on 16 vCPUs (Intel Xeon)."]}